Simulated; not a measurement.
{"formula": "Li8N2Te", "space_group": "I4_1md", "property": "point defect", "of": {"defect": "N vacancy"}, "method": {"name": "r²SCAN supercell at one k-point, searched from several starting structures in PBEsol, corrected for its size, and set against HSE06's band edges", "program": "VASP 6.6.1, with our DFT code for the band edges and the permittivity, and pydefect 0.10.1 for the correction", "known_error": "Seven anion vacancies' levels were 0.6 eV from measured ones on average; formation energies were 0.5 eV off for Schottky and Frenkel pairs, nearly all in halides, and a like calculation of neutral oxygen vacancies was 0.8 eV off."}, "notes": ["Charges from +3 to −3 were calculated, in a supercell of 88 atoms whose images lie 10.1 Å apart. There, at one mean-value k-point, away from Γ, VASP relaxed 17 defect structures with PBEsol, and then, with r²SCAN, the best at each charge that the defect held. A relaxation stops, often at its first step in the second functional, once it is predicted to gain under 4 meV more in the first or 8 meV in the second, and that gain is counted. One that runs out of steps may have up to 50 meV left. The size correction (after Kumagai and Oba) uses a static permittivity of 14.9 to 15.2 by axis.", "The remaining notes are on the crystal's structure and ground state.", "The gap in r²SCAN is typically 20 to 30% too narrow, by our tests."], "caution": "Some of these results are doubtful; see the notes after them.", "structure": {"cell": {"a": 7.167, "c": 10.191}, "sites": [["Li", "4a", 0, 0, 0], ["Li", "4a", 0, 0, 0.4178], ["Li", "8b", 0, 0.1542, 0.1845], ["Li", "16c", 0.1861, 0.2456, 0.5476], ["N", "8b", 0, 0.269, 0.3759], ["Te", "4a", 0, 0, 0.7296]], "relaxed_in": "r²SCAN", "starting_structure": "a calculated one from the Materials Project"}, "values": {"host_band_gap_eV": 3.39, "stable_charges": [3, 2, 1, 0], "transition_levels": [{"charges": "+3/+2", "above_valence_band_eV": 0.14, "below_conduction_band_eV": 3.24}, {"charges": "+2/+1", "above_valence_band_eV": 0.98, "below_conduction_band_eV": 2.41}, {"charges": "+1/0", "above_valence_band_eV": 2.91, "below_conduction_band_eV": 0.48}], "formation_energy_with_fermi_level_at_valence_band_top_eV": {"+3": -2.0, "+2": -1.85, "+1": -0.87, "0": 2.04, "-1": 5.44, "-2": 9.07, "-3": 13.04}, "formation_energy_with_fermi_level_in_mid_gap_eV": 0.82, "growth_for_these_energies": {"favours_the_defect": "most", "chemical_potentials_from_elements_at_0_K_eV": {"N": -1.92}, "in_equilibrium_with": ["elemental Li", "solid Li₂Te from the Materials Project"]}, "opposite_growth": {"chemical_potentials_from_elements_at_0_K_eV": {"N": -1.03}, "in_equilibrium_with": ["N₂ gas at 1000 K and 1 bar"], "adds_to_formation_energy_eV": 0.89}, "unpaired_electrons": {"+3": 0, "+2": 1, "+1": 0, "0": 1}, "capture_of_a_carrier": {"charge_before": 2, "captures": "electron", "zero_phonon_line_eV": 2.41, "relaxation_energy_eV": 0.58, "mean_phonon_energy_meV": 57, "huang_rhys_factor": 10.1, "classical_barrier_to_nonradiative_capture_eV": 1.45, "emission_peak_if_radiative_eV": 1.83, "emission_width_at_300_K_eV": 0.48}}, "ground_state": {"method": "r²SCAN", "program": "our DFT code", "energy_above_hull_meV_per_atom": 0, "magnetic_order": "none"}, "notes_on_the_results": {"notes": ["Aligned by the mean electrostatic potential, HSE06's valence-band top lies 0.53 eV below r²SCAN's, and its conduction-band bottom 0.10 eV below r²SCAN's, whose gap is 2.96 eV with the supercell's settings. These values leave out spin–orbit coupling, which narrows the ground state's gap by 0.04 eV. Unless it is said below, a deep level stays put while those edges move, so its depth changes by that edge's shift.", "No negative state was found to be stable in the gap (though the crossing (0/−1) lies only 0.01 eV inside the conduction band).", "At a charge of +3, its 9 nearest Li (at first 1.97 to 2.21 Å away) move by 0.3 to 0.8 Å outwards. At a charge of +2, with one unpaired electron, its 9 nearest Li (at first 1.97 to 2.21 Å away) move by 0.2 to 0.8 Å outwards. At a charge of +1, its 9 nearest Li (at first 1.97 to 2.21 Å away) move by 0.1 to 0.7 Å outwards. At a charge of 0, with one unpaired electron and 52% of the atoms' spin on five Li, its 9 nearest Li (at first 1.97 to 2.21 Å away) move by up to 0.8 Å outwards and 0.1 Å inwards.", "At a charge of +2 the defect can capture an electron from the conduction-band bottom, which frees 2.41 eV. The atoms then move, by 1.6 amu^½ Å in mass-weighted distance, and give 0.58 eV to phonons, so the emission peaks at 1.83 eV. Of that relaxation, 0.26 eV is the correction for the cell's size, mostly for the ions' polarisation beyond it. The motion and its forces are only those within the cell. By the forces that set off that motion, the phonons' mean energy is 57 meV, and so the Huang–Rhys factor is 10. That makes the band 0.43 eV wide at half its height in the cold, and 0.48 eV at 300 K. The two states' parabolas cross 1.5 eV up, which is the classical barrier to capture without light. Any error in HSE06's gap passes into these energies. Stiff modes rule the phonons' mean energy, so the Huang–Rhys factor is a lower bound. In our tests in GaN, this method's emission peaks were 0.15 to 0.9 eV too low.", "That near the valence-band top, and at so high a charge, (+3/+2) may not lie in the gap at all, given the error of the correction for the cell's size.", "N₂ is taken as no richer than at 1000 K and 1 bar, and all else is at 0 K. With the Fermi level less than 0.93 eV above the valence-band top its energy is below zero, so it would form until it had pushed the Fermi level back.", "At a charge of −2 and −3, where it isn't stable, the last carriers may be the band's own, which only so small a cell holds near the defect. The level (+3/+2) lies inside r²SCAN's own valence band, and would leave the gap if it moved with that edge to HSE06's. By this method, the last hole at a charge of +3 is bound hardly more deeply, if at all, than one that traps itself in the perfect crystal, which gains perhaps 0.24 eV with its self-interaction avoided. So it may belong or pass to the host, and that charge may not be stable. HSE06 often makes so wide a gap too narrow, by a few tenths of an eV or, in the widest, by over 2 eV, so levels may lie further from one edge or both than is given, and one just inside the true gap may be missed. The edges' error also passes into the formation energies of charged states, and of those with a shallow or localised carrier."]}, "run_times": {"this_property": ["Our DFT code, r²SCAN single point (22 atoms, 75 k-points): 12 s on 4 vCPUs (AMD EPYC).", "Our DFT code, HSE06 single point with band energies (22 atoms, 75 k-points, bands at 4 k-points): 1.8 min on 16 vCPUs (AMD EPYC).", "Our DFT code, r²SCAN single point with band energies (22 atoms, 75 k-points, bands at 4 k-points): 11 s on 4 vCPUs (AMD EPYC).", "Our DFT code, r²SCAN DFPT Γ-point phonons, permittivity and Born charges with their ground state (22 atoms, 75 k-points, further k-points of its own for the field's response): 39 s on 16 vCPUs (AMD EPYC).", "pydefect, finite-size charge corrections, 22 runs: 2 to 3 s each on 4 vCPUs, summing to 50 s.", "Its runs, timed or not, include those on the perfect crystal, and any on an element, but not those behind its hull of competing phases."]}}